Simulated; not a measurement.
{"formula": "SrEuAu2P2", "space_group": "P-3m1", "property": "band gap", "method": {"name": "HSE06, without phonons or spin–orbit coupling", "program": "dft", "known_error": "In our tests HSE06 closed several narrow gaps, of up to 0.3 eV, and an optical one of 0.75 eV. A zero can also be false where the real crystal has a lower symmetry."}, "notes": ["The run keeps the crystal's symmetry, so it could miss a gap that needs orbitals or charges to order.", "The remaining notes are on the crystal's structure and ground state.", "r²SCAN can make the volume of a compound of divalent Eu 5% too small.", "r²SCAN can choose the wrong magnetic order in a metal."], "caution": "The crystal's structure or ground state is in some doubt; see the notes after the results.", "structure": {"cell": {"a": 4.32, "c": 8.382}, "sites": [["Sr", "1a", 0, 0, 0], ["Eu", "1b", 0, 0, 0.5], ["Au", "2d", "1/3", "2/3", 0.2568], ["P", "2d", "1/3", "2/3", 0.7433]], "relaxed_in": "r²SCAN", "starting_structure": "a calculated one from the Open Quantum Materials Database"}, "values": {"band_gap_eV": 0.0}, "ground_state": {"method": "r²SCAN", "program": "dft", "energy_above_hull_meV_per_atom": 2, "band_gap_eV": 0.0, "band_gap_with_spin_orbit_eV": 0.0, "magnetic_order": "ferromagnetic", "kind_of_order_is_decided_in_this_method": false}, "notes_on_the_results": {"notes": ["The valence and conduction bands overlap, by at least 0.34 eV.", "Neither spin has a gap at the Fermi level in HSE06.", "The remaining notes are on the crystal's structure and ground state.", "The magnetic order is undecided, since the lowest states are too close to rank with confidence.", "r²SCAN puts europium's filled 4f states too high, which often closes a gap, and then makes its magnetic order unreliable. In that functional the crystal's electrons nearly fill whole bands, so the real one may well be a semiconductor.", "Spin–orbit coupling takes the ground state's density of states at the Fermi level from 0.13 to 0.24 per eV per atom."]}, "run_times": {"this_property": ["HSE06 single point with band energies, 2 runs (6 atoms, 196 k-points, bands at 8 k-points, spin-polarised): 65 to 88 s each on 16 vCPUs (Intel Xeon).", "PBEsol+U single point, 2 runs (6 atoms, 36 k-points, spin-polarised): 8 to 10 s each on 4 vCPUs (Intel Xeon).", "PBEsol+U search for the lowest filling of the orbitals (6 atoms, 36 k-points, spin-polarised, light settings): 7 s on 4 vCPUs (Intel Xeon).", "Together these used 42 vCPU-minutes."]}}